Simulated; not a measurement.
{"formula": "SrWO4", "space_group": "P4/nbm", "property": "point defect", "of": {"defect": "Sr vacancy"}, "method": {"name": "r²SCAN supercell at one k-point, searched from several starting structures in PBEsol, corrected for its size, and set against HSE06's band edges", "program": "VASP 6.6.1, with our DFT code for the band edges and the permittivity, and pydefect 0.10.1 for the correction"}, "notes": ["Charges from +2 to −2 were calculated, in a supercell of 48 atoms whose images lie 9.7 Å apart. There, at one mean-value k-point, away from Γ, VASP relaxed 22 defect structures with PBEsol, and then, with r²SCAN, the best at each charge that the defect held. A relaxation stops, often at its first step in the second functional, once it is predicted to gain under 4 meV more in the first or 8 meV in the second, and that gain is counted. One that runs out of steps may have up to 50 meV left. The size correction (after Kumagai and Oba) uses a static permittivity of 8.8 to 9.4 by axis.", "The band edges are HSE06's, by our DFT code, 5.3 eV apart. Aligned by the mean electrostatic potential, HSE06's valence-band top lies 0.72 eV below r²SCAN's, and its conduction-band bottom 0.39 eV above r²SCAN's, whose gap is 4.22 eV with the supercell's settings. These values leave out spin–orbit coupling, which narrows the ground state's gap by 0.03 eV. Unless it is said below, a deep level stays put while those edges move, so its depth changes by that edge's shift.", "Each charge's spin was chosen at a k-point that splits degenerate levels, and in PBEsol unless another came close there, so a higher one may be the true one. Only the nearest neighbours are listed, so longer bonds may be left out.", "The remaining notes are on the crystal's structure and ground state.", "In a wide-gap oxide of Ti, V, Nb, Ta, Mo or W, the gap in r²SCAN is typically 0 to 15% below the measured edge of absorption, by our tests."], "caution": "Some of these results are doubtful; see the notes after them.", "structure": {"origin_choice": 2, "cell": {"a": 5.864, "c": 5.079}, "sites": [["Sr", "2a", 0.25, 0.25, 0], ["W", "2d", 0.75, 0.25, 0.5], ["O", "8m", 0.0825, 0.9175, 0.2777]], "relaxed_in": "r²SCAN", "starting_structure": "a guess, made by putting other elements into another crystal's structure, and relaxing or resizing it with learned potentials"}, "values": {"stable_charges": null, "transition_levels": null, "formation_energy_with_fermi_level_at_valence_band_top_eV": null, "formation_energy_with_fermi_level_in_mid_gap_eV": null}, "ground_state": {"method": "r²SCAN", "program": "our DFT code", "energy_above_hull_meV_per_atom": 46, "magnetic_order": "none"}, "notes_on_the_results": {"notes": ["The defect's levels aren't settled, since at a charge of +2 and +1 the whole cell rearranged. Started from the same rearrangement, the perfect supercell gains nothing that matters in PBEsol, so the rearrangement is the defect's own, and reaches too far for this cell.", "The study goes on without counting those runs of the defect, so none of the numbers below is settled. As the Fermi level rises through the gap, the defect's charge goes from +2 to −1, then −2. (+2/−1) isn't settled: it comes out 0.79 eV above the valence-band top and 4.55 eV below the conduction-band bottom, but would move towards the trapped hole's level by as much as that one is too deep, divided by its change of charge. The crossing (+2/−2) doesn't depend on that, and lies 1.05 eV above the valence-band top. (−1/−2) lies 1.84 eV above the valence-band top and 3.50 eV below the conduction-band bottom: its hole traps itself on a single O (one with 2 Sr and 1 W neighbours). That comes from the closed shell's own orbital, counted from the band edge, which avoids the self-interaction that spreads such a carrier. This level moves with that edge, so HSE06's shift is no part of its depth.", "At a charge of −2, its 8 nearest O (at first 2.60 Å away) move about 0.2 Å outwards. At a charge of +2, with two unpaired electrons and 97% of the atoms' spin on two O, one O atom nearby moves 1.8 Å towards the site, and then has 1 O at 1.23 Å, while 2 other O atoms move 0.9 to 1.7 Å towards the site. At a charge of −1 the defect has the trapped hole. 64% of its orbital is on one O, with 28% in all on two more O nearby. The first O's bond to W, of 1.80 Å, lengthens by 0.14 Å, and its 2 bonds to Sr, of 2.57 to 2.62 Å, lengthen by 0.01 Å. Farther out, two O at 2.62 to 2.77 Å move most, by 0.38 to 0.49 Å.", "Formation energy, not settled: 1.63 eV with the Fermi level in mid-gap (2.77 eV at the valence-band top and −3.70 eV at the conduction-band bottom), under the conditions of growth that favour the defect most, with a chemical potential, counted from the element at 0 K, of −6.71 eV for Sr, in equilibrium with O₂ gas at 1000 K and 1 bar and solid WO₃ from the Materials Project. Under the conditions that favour it least, it costs 3.40 eV more. Where the energy is below zero, the defect would form until it had moved the Fermi level.", "At a charge of −1 the defect can capture an electron from the conduction-band bottom, which frees 3.50 eV. Its luminescence isn't settled, since its levels aren't, so these numbers are only for information. The atoms then move, by 6.5 amu^½ Å in mass-weighted distance, and give 1.40 eV to phonons, so the emission peaks at 2.10 eV. Of that relaxation, 0.34 eV is the correction for the cell's size, mostly for the ions' polarisation beyond it. The motion and its forces are only those within the cell. By the forces that set off that motion, the phonons' mean energy is 53 meV, and so the Huang–Rhys factor is 27. That makes the band 0.64 eV wide at half its height in the cold, and 0.73 eV at 300 K. The two states' parabolas cross 0.78 eV up, which is the classical barrier to capture without light. Any error in HSE06's gap passes into these energies.", "At a charge of +2, +1 and 0 at least one starting structure didn't settle, or rearranged the whole cell, and is left out. At a charge of 0 or above, the vacancy's holes can bond the anions around it in many ways. So further starting structures brought those anions together, or moved one towards the empty site. The most promising new structures, if any, were also relaxed in r²SCAN, and count where it finds them clearly lower. A still lower one isn't ruled out.", "These further numbers aren't settled. States at a charge of +2 and +1 aren't counted, since the whole cell rearranged. If they are counted, then by r²SCAN's own states, at +2, +1, 0 and −2, without the trapped one, (+2/+1) lies 0.39 eV above the valence-band top, (+1/−2) lies 1.27 eV above the valence-band top and the uncounted state at a charge of +2 misses being stable by 0.12 eV.", "The remaining notes are on the crystal's structure and ground state.", "The crystal's relaxation began in space group P2/c with 12 atoms in the primitive cell, and ended within 0.03 Å of the higher symmetry of space group P4/nbm.", "The crystal lies 46 meV per atom above another structure of this formula, one from the Materials Project in space group I4_1/a."], "on_the_method": {"known_error": "This sort of defect wasn't checked systematically, but donors' levels deeper than 0.1 eV were 0.4 eV from measured ones on average, and anion vacancies' 0.6 eV; formation energies were 0.5 eV off for Schottky and Frenkel pairs, nearly all in halides, and a like calculation of neutral oxygen vacancies was 0.8 eV off."}}, "run_times": {"this_property": ["Our DFT code, r²SCAN single point (12 atoms, 48 k-points): 6 s on 4 vCPUs (AMD EPYC).", "Our DFT code, HSE06 single point with band energies (12 atoms, 36 k-points, bands at 1 k-point): 20 s on 16 vCPUs (AMD EPYC).", "Our DFT code, r²SCAN single point with band energies (12 atoms, 108 k-points, bands at 4 k-points): 7 s on 4 vCPUs (AMD EPYC).", "Our DFT code, r²SCAN DFPT Γ-point phonons, permittivity and Born charges with their ground state (12 atoms, 48 k-points, further k-points of its own for the field's response): 15 s on 16 vCPUs (AMD EPYC).", "pydefect, finite-size charge corrections, 25 runs: 2 to 3 s each on 4 vCPUs (AMD EPYC), summing to 59 s.", "Its runs, timed or not, include those on the perfect crystal, and any on an element, but not those behind its hull of competing phases."]}}